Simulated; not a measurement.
{"formula": "PaHTeS", "space_group": "R3m", "property": "Bader charges", "method": {"name": "r²SCAN+rVV10, with Bader's analysis of the density", "program": "our DFT code", "known_error": "In our tests on over 100 crystals, our DFT code's and VASP's mean charges of an element differed by 0.01 e in the median, and by about 0.3 e at most, in perchlorates, where our DFT code's match a calculation with all the electrons."}, "notes": ["A Bader charge is not an oxidation state: in a salt it's usually smaller, and in an alloy it also counts how the atoms share the space.", "Our own script averages the atoms' charges, and gives any maximum of the density on a bond between two like atoms of a non-metal or metalloid to those atoms.", "The values leave out spin–orbit coupling.", "The remaining notes are on the crystal's structure and ground state.", "Few compounds of Pa have been made, so a missing competing phase is likelier than usual.", "Without spin–orbit coupling, a narrow gap in r²SCAN+rVV10 of a compound of Sb, Te, Hg or Tl can be too wide as well as too narrow.", "With spin–orbit coupling a gap in r²SCAN+rVV10 is usually too narrow, so it needn't be nearer the real one than the gap without."], "structure": {"cell": {"a": 3.907, "c": 20.263}, "sites": [["Pa", "3a", 0, 0, 0], ["H", "3a", 0, 0, 0.3394], ["Te", "3a", 0, 0, 0.7694], ["S", "3a", 0, 0, 0.5911]], "relaxed_in": "r²SCAN+rVV10", "starting_structure": "a calculated one from the Alexandria database"}, "values": {"mean_charges_e": {"Pa": 2.09, "H": -0.52, "Te": -0.6, "S": -0.98}, "mean_basin_volumes_Å3": {"Pa": 18.7, "H": 6.0, "Te": 36.5, "S": 28.0}}, "ground_state": {"method": "r²SCAN+rVV10", "program": "our DFT code", "energy_above_hull_meV_per_atom": 0, "magnetic_order": "none"}, "run_times": {"this_property": ["Our DFT code, r²SCAN+rVV10 single point with Bader charges (4 atoms, 500 k-points): 13 s on 4 vCPUs (AMD EPYC)."]}}